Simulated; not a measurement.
{"formula": "SrGeTeO6", "space_group": "P312", "property": "spin–orbit splittings at the band edges", "method": {"name": "r²SCAN with spin–orbit coupling", "program": "dft", "known_error": "In our tests on 11 semiconductors with no atom heavier than tellurium, r²SCAN's split-off energies were typically 5% under the measured ones (in Carrier and Wei, arXiv:cond-mat/0403409), while its gaps are usually too narrow, and its spin splittings have had only one test against measurement (Sakano et al., arXiv:1205.3005)."}, "notes": ["The bands, and so the gap, were made self-consistent with spin–orbit coupling, with no atom moved.", "Coordinates of k are in the reciprocal axes of the conventional cell.", "The remaining notes are on the crystal's structure and ground state.", "The gap in r²SCAN is typically 20 to 30% too narrow, by our tests."], "values": {"r²SCAN_gap_without_the_coupling_eV": 4.0, "r²SCAN_gap_with_the_coupling_eV": 4.0, "valence_top_at": "near k = (0.67, −0.33, 0.23)", "conduction_bottom_at": "Γ", "valence_spin_splitting_meV": 2, "conduction_spin_splitting_meV": 0, "conduction_spin_splitting_coefficient_α_eV_Å": "under 0.05"}, "structure": {"cell": {"a": 5.079, "c": 5.44}, "sites": [["Sr", "1a", 0, 0, 0], ["Ge", "1d", "1/3", "2/3", 0.5], ["Te", "1f", "2/3", "1/3", 0.5], ["O", "6l", 0.004, 0.3823, 0.6977]], "relaxed_in": "r²SCAN", "starting_structure": "a measured one from the Crystallography Open Database"}, "ground_state": {"method": "r²SCAN", "program": "dft", "energy_above_hull_meV_per_atom": 0, "magnetic_order": "none"}, "notes_on_the_results": {"notes": ["Without the coupling, neither edge is a threefold level that lies clear of the other bands, so no split-off energy is given.", "Spins at the valence edge: the band's two branches lie 1.6 meV apart. The edge is a valley away from the k-points at which time reversal makes them meet, so it has no Rashba coefficient.", "Spins at the conduction edge: the band's two branches lie within 1 meV of each other. Near Γ they have no splitting that is linear in k, or one with a coefficient under 0.05 eV Å."]}, "run_times": {"this_property": ["r²SCAN+SOC single point with band energies (9 atoms, 81 k-points, with a search for the band edges): 32 s on 16 vCPUs (AMD EPYC)."]}}